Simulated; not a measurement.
{"formula": "Mo0.762V0.238Si2", "space_group": "P6_222", "property": "random alloy", "of": {"alloy": "Mo1-xVxSi2", "x": 0.238}, "method": {"name": "r²SCAN on a special quasirandom cell of 63 atoms, at 0 K and without the entropy of mixing", "program": "The DFT code, and icet 4.0 for the arrangement", "known_error": "We have no test on such alloys, and in our tests on eight alloys of two metals, the mixing energy missed the measured or fitted one by 17 meV per atom on average, and by 48 in Cu–Au."}, "notes": ["In our tests on metals, r²SCAN made strong magnets' moments 14% too large on average, and gave moments to many that have no magnetic order, which can also shift a mixing energy.", "The distances are means over each shared site's 10 nearest atoms.", "The formation energy is relative to bcc Mo, bcc V and diamond Si."], "values": {"mixing_energy_meV_per_atom": -2.9, "interaction_parameter_eV_per_shared_site": -0.049, "formation_energy_eV_per_atom": -0.449, "net_spin_moment_μB_per_atom": 0.0, "mean_sizes_of_spin_moments_in_atomic_spheres_μB": {"V": 0.16}, "density_g_per_cm3": 5.97, "volume_Å3_per_atom": 13.12, "volume_above_vegards_law_percent": 0.1, "mean_nearest_neighbour_distances_Å": {"Mo–Si": 2.61, "V–Si": 2.58}}, "structure": {"cell": {"a": 4.585, "c": 6.485}, "sites": [[{"Mo": 0.762, "V": 0.238}, "3c", 0.5, 0, 0], ["Si", "6i", 0.1632, 0.3264, 0]], "relaxed_in": "r²SCAN", "starting_structure": "one between the relaxed MoSi2 and VSi2, both begun in the structure of MoSi2, which is a calculated one from the Materials Project"}, "ground_state": {"method": "r²SCAN", "program": "dft", "energy_above_hull_meV_per_atom": 20}, "notes_on_the_results": {"notes": ["The cell has no gap in r²SCAN, so HSE06 wasn't run.", "Among measured and predicted phases the hull is of MoSi2 (I4/mmm) and VSi2 (P6_222), and lies 23 meV per atom below the end members in this structure, from which the mixing energy is taken.", "The mixing energy takes the end members on the cell's own k-points, and would be −2.9 meV per atom with them on their usual meshes. In our tests on small cells of metals, the k-points left errors of up to 4 meV per atom in the mixing energy.", "The cell's spins were started in the ferromagnetic order that was found for VSi2. No other start was tried, so a lower state may exist, and a real alloy's spins may be disordered. The mixing energy is taken from each end member's own lowest state, which for MoSi2 has no moments.", "Of its spins, 1 of the 3 on V ended against the net moment, and none had turned over.", "The structure is the supercell's average, in MoSi2's symmetry, and the atoms lie up to 0.05 Å from its sites. A learned potential took the relaxation's first steps, and DFT finished it."]}, "run_times": {"this_property": ["r²SCAN single point, 3 runs (9 atoms): from 5 s (100 k-points, spin-polarised) to 56 s (784 k-points) on 4 vCPUs, summing to 68 s.", "r²SCAN relaxation (9 atoms, 245 k-points, 5 steps): 14 s on 4 vCPUs (AMD EPYC 7R43).", "r²SCAN single point with band energies, 2 runs (9 atoms, 245 k-points): 5 s (bands at 11 k-points) and 9 s (bands at 95 k-points) on 4 vCPUs (AMD EPYC 9R45).", "The learned potential PET-OMat, first guess at the structure, which DFT may not use (9 atoms): 6 s on 4 vCPUs (AMD EPYC).", "r²SCAN single point, 10 runs: from 7 s (9 atoms, 384 k-points, light settings) to 2.7 min (9 atoms, 784 k-points, spin-polarised) on 4 vCPUs (Intel Xeon), summing to 6.0 min.", "r²SCAN single point, 4 runs (spin-polarised): from 9 s (18 atoms, 192 k-points, light settings) to 5.8 min (63 atoms, 112 k-points) on 16 vCPUs (Intel Xeon), summing to 6.5 min.", "r²SCAN relaxation (9 atoms, 384 k-points, 5 steps): 18 s on 4 vCPUs (Intel Xeon).", "r²SCAN relaxation, 2 runs: 6 s (9 atoms, 968 k-points, 4 steps) and 2.8 min (63 atoms, 45 k-points, spin-polarised, 5 steps) on 16 vCPUs.", "r²SCAN single point with band energies (9 atoms, 968 k-points, bands at 182 k-points, spin-polarised): 17 s on 16 vCPUs (Intel Xeon).", "The learned potential PET-OMat, relaxations of the shaken end members, with the choice of their supercell (63 atoms): 14 s on 4 vCPUs (AMD EPYC).", "icet and the learned potential PET-OMat, search for a special quasirandom structure, and its relaxation to start DFT from (63 atoms): 16 s on 4 vCPUs (AMD EPYC).", "Together these used 3.1 vCPU-hours.", "Its runs, timed or not, include those on its pure end members."]}}